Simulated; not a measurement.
{"formula": "Ba3Hf2VO9", "space_group": "C2/m", "property": "electric field gradients and quadrupole couplings", "method": {"name": "r²SCAN+U (U = 1 eV on V)", "program": "dft", "known_error": "In our tests on 74 crystals, none a known magnet or with a U, 83 quadrupole couplings lay typically 10% from the measured ones, but small ones can be far off, and in four salts with nearly degenerate d orbitals Fe's Mössbauer splittings were mostly 1.6 to 3 times too large."}, "notes": ["The gradients are for atoms at rest. Vzz is the tensor's principal value of largest size. A coupling is the size of eQVzz/h, for the isotope's tabulated quadrupole moment Q (Stone, IAEA, INDC(NDS)-0833, 2021). A site's number counts its element's sites in the structure's order.", "Spin–orbit coupling is left out, which can move the gradients at and beside Hf. In our tests it moved some heavy elements' by next to nothing, and Bi's in Bi₂Se₃ by over half.", "The gradients are those of the magnetic state, whose order, uneven filling of the orbitals or slight distortion can give a site a gradient or an asymmetry that the structure's symmetry forbids. Where it makes a site's atoms differ, the largest is given. An NQR line leaves out the hyperfine field of that order, which would split it.", "The remaining notes are on the crystal's structure and ground state.", "r²SCAN+U can choose the wrong magnetic order, or give one to a crystal that really has none.", "A U can give moments to a compound with one d electron that really has none, as it does the metal SrVO₃, and VO₂, whose ions really pair.", "With a U, an order of the d orbitals can distort a crystal far more than it really does."], "caution": "Some of these results are doubtful; see the notes after them.", "values": {"sites": {"Ba1": {"Vzz_1e21_V_per_m2": -1.31, "asymmetry": 0.86, "isotope": "137Ba", "quadrupole_coupling_size_MHz": 7.46, "highest_NQR_line_MHz": 4.17}, "Ba2": {"Vzz_1e21_V_per_m2": -2.42, "asymmetry": 0.43, "isotope": "137Ba", "quadrupole_coupling_size_MHz": 13.8, "highest_NQR_line_MHz": 7.11}, "Hf": {"Vzz_1e21_V_per_m2": 7.35, "asymmetry": 0.07, "isotope": "177Hf", "quadrupole_coupling_size_MHz": 599, "highest_NQR_line_MHz": 128}, "V": {"Vzz_1e21_V_per_m2": 4.21, "asymmetry": 0.01, "Vzz_axis": "towards a neighbouring O", "isotope": "51V", "quadrupole_coupling_size_MHz": 5.29, "highest_NQR_line_MHz": 1.13}, "O1": {"Vzz_1e21_V_per_m2": 0.46, "asymmetry": 0.23, "isotope": "17O", "quadrupole_coupling_size_MHz": 0.284, "highest_NQR_line_MHz": 0.084}, "O2": {"Vzz_1e21_V_per_m2": 0.69, "asymmetry": 0.6, "isotope": "17O", "quadrupole_coupling_size_MHz": 0.427, "highest_NQR_line_MHz": 0.121}, "O3": {"Vzz_1e21_V_per_m2": 1.76, "asymmetry": 0.01, "isotope": "17O", "quadrupole_coupling_size_MHz": 1.09, "highest_NQR_line_MHz": 0.326}, "O4": {"Vzz_1e21_V_per_m2": 2.95, "asymmetry": 0.58, "isotope": "17O", "quadrupole_coupling_size_MHz": 1.82, "highest_NQR_line_MHz": 0.518}}}, "structure": {"cell": {"a": 9.992, "b": 5.828, "c": 7.106, "beta": 90.89}, "sites": [["Ba", "2a", 0, 0, 0], ["Ba", "4i", 0.3341, 0, 0.3368], ["Hf", "4i", 0.334, 0, 0.8273], ["V", "2c", 0, 0, 0.5], ["O", "2b", 0, 0.5, 0], ["O", "4e", 0.25, 0.25, 0], ["O", "4i", 0.1534, 0, 0.6578], ["O", "8j", 0.0846, 0.2452, 0.3398]], "relaxed_in": "r²SCAN+U (U = 1 eV on V)", "starting_structure": "a calculated one from the Alexandria database"}, "ground_state": {"method": "r²SCAN+U", "program": "dft", "energy_above_hull_meV_per_atom": 33, "magnetic_order": "antiferromagnetic"}, "notes_on_the_results": {"notes": ["By Löwdin's projections, V's d orbitals hold 3.11 electrons, and dxy + dx²−y² − (dxz + dyz)/2 − dz² is +0.60, with z along the axis of Vzz. These counts move charge from anions to cations, so they compare only between sites with like neighbours, and to about 0.03 electron. A positive imbalance makes Vzz more positive, but uneven p orbitals, which aren't counted, often outweigh it.", "Where the asymmetry is near 1, Vzz's sign and axis say little.", "The remaining notes are on the crystal's structure and ground state.", "The crystal's relaxation began in space group P-3m1 with 15 atoms in the primitive cell, and didn't keep that symmetry.", "The lowest calculated mixture of competing phases rests on the fitted energy of V, with which that metal's compounds are usually off by 0.1 eV for each of its atoms, and seldom by over 0.3. Alloys and other metal-rich compounds of V are left out in r²SCAN+U, and one of them might lower the mixture.", "The electrons with a U may settle in several states, and this is the lowest that a search found in this cell."]}, "run_times": {"this_property": ["r²SCAN+U single point with electric field gradients (30 atoms, 120 k-points, spin-polarised): 2.2 min on 16 vCPUs (AMD EPYC).", "r²SCAN+U single point (30 atoms, 120 k-points, spin-polarised): 3.4 min on 16 vCPUs (AMD EPYC).", "Together these used 89 vCPU-minutes."]}}